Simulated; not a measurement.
{"formula": "ZnCO3", "space_group": "R-3c", "property": "the volume at which its energy is least, and the bulk modulus", "method": {"name": "AFQMC on the volume, starting from the crystal as relaxed in r²SCAN", "program": "Our DFT code; VASP 6.6.1", "by_quantity": ["bulk modulus: AFQMC, under hydrostatic pressure; in a supercell of 10 atoms, carried to the infinite crystal by the RPA", "volume: AFQMC; in a supercell of 10 atoms, carried to the infinite crystal by the RPA"], "in_general": "Auxiliary-field quantum Monte Carlo (AFQMC), without a constraint, in a supercell of up to 168 electrons, carried to the infinite crystal by Hartree–Fock and the random-phase approximation (RPA). It takes three volumes, without vibrations. For twelve simple crystals its volumes lay 0.9% above the measurements in Goldzak et al. (2022) on average, and r²SCAN's 1.2%. Its bulk moduli missed by 2% (at most 8%), and r²SCAN's by 3%. Our DFT code does the random walk, with harder atomic datasets than a ground state's, at their own cutoff. VASP gives Hartree–Fock and the RPA. Our own scripts choose the supercells, extrapolate in the basis and the k-mesh, and add the parts.", "caveats": ["Our DFT code calculated the energy by auxiliary-field quantum Monte Carlo (AFQMC) at 8.45, 9.34 and 10.32 Å³ per atom, in a supercell of 10 atoms at one k-point, with a basis made from PBEsol's orbitals. VASP carried it to the infinite crystal by the random-phase approximation (RPA) on Hartree–Fock orbitals. The cell's shape changes as it does under a slight pressure in r²SCAN. At each volume, r²SCAN relaxed the atoms.", "The errors are judged from the walk's noise, and from our tests on other crystals against measurements and in larger supercells."]}, "notes": ["Our DFT code calculated the energy by auxiliary-field quantum Monte Carlo (AFQMC) at 8.45, 9.34 and 10.32 Å³ per atom, in a supercell of 10 atoms at one k-point, with a basis made from PBEsol's orbitals. VASP carried it to the infinite crystal by the random-phase approximation (RPA) on Hartree–Fock orbitals. The cell's shape changes as it does under a slight pressure in r²SCAN. At each volume, r²SCAN relaxed the atoms.", "The errors are judged from the walk's noise, and from our tests on other crystals against measurements and in larger supercells. The curve's shape is r²SCAN's: the volume takes only its slope from AFQMC, and the bulk modulus its curvature too."], "structure": {"cell": {"a": 4.651, "c": 14.962}, "sites": [["Zn", "6b", 0, 0, 0], ["C", "6a", 0, 0, 0.25], ["O", "18e", 0.2763, 0, 0.25]], "relaxed_in": "r²SCAN", "starting_structure": "a measured one from the Crystallography Open Database"}, "values": {"volume_by_AFQMC_in_Å³_per_atom": 9.37, "correction_by_AFQMC_to_the_volume_in_%": 0.3, "bulk_modulus_by_AFQMC_in_GPa": 134}, "notes_on_the_results": {"notes": ["Volume by AFQMC: 9.37 ± 0.11 Å³ per atom, with the atoms at rest, which is 0.3% larger than r²SCAN's 9.34. The difference is no more than the error, so it doesn't settle which volume is the larger.", "Bulk modulus by AFQMC: 134 ± 11 GPa, at that volume. On the same path r²SCAN gives 129 GPa, at its own volume.", "From the smallest volume to the largest, AFQMC's energy changes by −12 meV per atom, and r²SCAN's by −7. Of AFQMC's, Hartree–Fock gives −61, the RPA's correlation 60 and the walk −10.", "Found in the same way, and set against r²SCAN's, the volume with Hartree–Fock alone is about 4% larger, and with the RPA on Hartree–Fock orbitals it is about the same."], "on_the_method": {"uncertainty_of_the_calculation": {"bulk modulus": "11 GPa", "volume": "0.11 Å³ per atom"}}}, "run_times": {"this_calculation": ["Our DFT code, PBEsol ground state (10 atoms, 48 k-points): 2 s on 4 vCPUs (AMD EPYC).", "Our DFT code, r²SCAN relaxation in a fixed cell, 5 runs (10 atoms, 448 k-points): from 3 s (1 step) to 9 s (4 steps) on 16 vCPUs, summing to 31 s.", "Our DFT code, free-projection AFQMC energy with its PBEsol orbitals, 3 runs (10 atoms, 1 k-point, 68 correlated electrons, 221 orbitals): from 8.3 min to 11 min (both of those: statistical error of 0.9 meV per atom) on 32 vCPUs, summing to 29 min."]}}